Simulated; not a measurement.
{"formula": "FeV2O5", "space_group": "Cmcm", "property": "refractive index and optical absorption", "method": {"name": "r²SCAN+U by independent particles, moved to HSE06's gap, without excitons, local fields, phonons or spin–orbit coupling", "program": "dft", "known_error": "We have no test on magnets, and in our tests on 54 other crystals with direct gaps over 1.2 eV, it missed the refractive index measured below the gap by 3% on average."}, "notes": ["HSE06 can hold up moments and open a false gap in a compound that is really a metal, as many with one d electron or a mixed valence are.", "The onsets share the error of HSE06's gap. In our tests on 44 magnetic insulators of 3d metals, HSE06 missed the measured gap, mostly an edge of absorption, by 0.7 eV on average, and was usually too wide.", "The remaining notes are on the crystal's structure and ground state.", "In our tests on oxides, the gap in r²SCAN with a U missed measured ones by 0.5 eV on average, and was about as often too wide as too narrow.", "r²SCAN+U can choose the wrong magnetic order, or give one to a crystal that really has none."], "caution": "Some of these results are doubtful; see the notes after them.", "values": {"refractive_index_at_long_wavelengths": 2.63, "electronic_permittivity": 7.03, "refractive_index_at_589_nm": 1.49, "refractive_index_at_589_nm_by_polarisation": {"along a": 2.39, "along b": 0.11, "along c": 1.98}, "birefringence_at_long_wavelengths": 0.665, "birefringence_at_589_nm": 2.28, "abbe_number": null, "onset_of_direct_absorption_at_1_per_μm_eV": 1.56, "onset_above_band_gap_eV": 0.17, "onset_of_direct_absorption_at_10_per_μm_eV": 1.58, "direct_absorption_at_589_nm_per_μm": 12, "efficiency_of_an_ideal_solar_cell_0.5_μm_thick_by_direct_absorption_percent": 26.5}, "structure": {"cell": {"a": 3.667, "b": 9.763, "c": 10.008}, "sites": [["Fe", "4c", 0, 0.193, 0.25], ["V", "8f", 0, 0.1337, 0.5577], ["O", "4c", 0, 0.7681, 0.25], ["O", "8f", 0, 0.0488, 0.1133], ["O", "8f", 0, 0.3134, 0.067]], "relaxed_in": "r²SCAN+U (U = 2.5 eV on Fe and 1 eV on V)", "starting_structure": "a calculated one from the Open Quantum Materials Database"}, "ground_state": {"method": "r²SCAN+U", "program": "dft", "energy_above_hull_meV_per_atom": 25, "magnetic_order": "antiferromagnetic"}, "notes_on_the_results": {"notes": ["Every transition is moved up by 1.12 eV, which makes the least direct gap 1.56 eV, as in HSE06. The band gap in HSE06 is 1.39 eV, and without phonons nothing is absorbed between the two.", "The transition across r²SCAN+U's least direct gap is weak: its Kane energy 2|p|²/m is 0.02 eV, as a mean over polarisations (0.00 along a, 0.00 along b and 0.06 along c). No transition at that point up to 3.0 eV higher has a mean Kane energy of 1 eV. But absorption is strong just above that gap, so the transition across the least direct gap doesn't describe the edge.", "The polarisations' onsets lie close together: their spread, from where one reaches 1 per μm to where all do, is 0.02 eV.", "Up to 9 eV, the mean ε₂, smoothed by 0.1 eV, has peaks of 14 at 1.7 eV, 4.9 at 3.8 eV and 5.7 at 7.4 eV.", "Light of 589 nm lies above the direct gap, so the index there is the real part of a complex one, which we haven't tested and which can change fast with the wavelength. The mean index rises by 0.6492 from 656 to 486 nm, for an Abbe number of 0.8, which doesn't count, since the crystal absorbs at or near those wavelengths.", "The mean indices, the absorption, its onsets and the efficiency are from n and k averaged over the three principal polarisations, whose permittivities are the eigenvalues of the complex tensor. The electronic permittivity is the mean of those eigenvalues in the static limit, and so needn't be the mean index squared. At 589 nm the three polarisations have indices of 0.11, 1.98 and 2.39, and coefficients 4πk/λ of 30, 5.7 and 1.5 per μm. Where the polarisations differ much, a real film or powder can be far from their mean, depending on its grains' size and orientation. For the first polarisation, ε₁ is negative, and a flat face would reflect 86% of the light, so the coefficient says how fast light dies away inside the crystal, and not how much of a beam is absorbed. Strong transitions at lower photon energies push at least one polarisation's ε₁ near or below zero there. Local fields and those transitions' lifetimes would move and weaken that resonance, so the values at this wavelength are only rough.", "Sunlight (AM1.5G) offers 33.3 mA/cm² above the band gap of 1.39 eV, of which a film 500 nm thick on a mirror, with no reflection at its front, absorbs 26.4 by direct transitions. With only the radiative loss of a perfect absorber with that gap, a film's efficiency would be 26.5%. That is as uncertain as the absorption near the edge.", "The shift exceeds the gap that it corrects, so the strength of the absorption near the edge is uncertain. Where that absorption is strong, the index is uncertain too, even at long wavelengths. In a magnet one shift for all transitions is crude, and those within an ion's own shell, which colour many such crystals, are missing. Its magnetic order, with its orbitals, has less symmetry than the given structure, and so adds to any difference between polarisations. Domains, or warmth, would average that part out.", "The order of its spins splits polarisations that the given structure makes alike, so the spread of the onsets is unsure, and the birefringence may owe something to that order."]}, "run_times": {"this_property": ["HSE06 single point with band energies, 2 runs (32 atoms, 24 k-points, bands at 4 k-points, spin-polarised): 85 s to 1.8 min each on 16 vCPUs (AMD EPYC).", "PBEsol+U single point, 2 runs (32 atoms, 8 k-points, spin-polarised): 15 to 17 s each on 4 vCPUs (AMD EPYC).", "PBEsol+U search for the lowest filling of the orbitals (32 atoms, 8 k-points, spin-polarised, light settings): 7.1 min on 4 vCPUs (AMD EPYC).", "r²SCAN+U single point with independent-particle optics (32 atoms, 120 k-points, 60-point k-mesh for the optics, 288 bands, k·p interpolation between the k-points, spin-polarised): 1.9 min on 16 vCPUs (AMD EPYC).", "r²SCAN+U single point with independent-particle optics (32 atoms, 120 k-points, 1 k-point for the optics, 96 empty bands, spin-polarised): 67 s on 16 vCPUs (AMD EPYC).", "Together these used 2.2 vCPU-hours."]}}